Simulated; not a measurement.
{"material": "amorphous ErScO₃ on GaN", "family": "amorphous insulators on GaN and silicon carbide", "design": {"channel": "GaN", "host": "Sc", "guest": "Er", "share": 0.5, "nitrogen": 0}, "what": "one cell of amorphous ErScO₃", "formula": "Er20Sc20O60", "method": "Quenched from the melt with the learned potential PET-MAD, which also gave the vibrations, and relaxed with its cell in r²SCAN (our DFT code). The gap with vibrations is from one snapshot, so its difference from the gap at rest is noisy. A gap is at Γ. It passes over one filled level for every 20 anions, and up to as many empty ones that are spread over fewer than ten atoms. The optical permittivity is from r²SCAN in VASP.", "check_against_measurements": {"summary": "Barriers for holes were compared with 18 photoemission values from three groups, mostly of simple oxides on GaN. A change of insulator within one group's values was 0.63 eV off, against 1.03 eV for predicting no change, but among the metal oxides alone it was hardly better than predicting no change. Barriers for electrons failed the same check (1.6 eV off, no better than no change), and oxynitrides, the interface's own dipole and the other properties are unchecked.", "properties": {"barrier for holes": {"bar": "missed, with an error in a change of 0.63 eV, where 0.5 was allowed and predicting no change gives 1.03", "least_change_taken_as_resolved": "0.65 eV"}}, "failed": {"barrier for electrons": "an error in a change of 1.63 eV, against a bar of 0.50 and 1.60 for predicting no change"}}, "known_limit": "Against 12 measured cases on GaN and SiC, ten of this method's conduction edges were within about 0.8 eV, as often high as low. MgO's was about 3 eV too low, and that of an oxide of Al and Ti 1.5 eV too high. So a change in the barrier for electrons between insulators was no better than predicting none. Where our DFT code holds a lanthanide's 4f shell in the core, it uses pslibrary's PAW files with an added f projector. That projector was set by agreement with VASP, so a repeat in VASP isn't wholly independent.", "caveats": ["The learned potential treated Er as Y. DFT has Er with its 4f shell in the core, so the edges leave out any 4f levels.", "By our own rule, a cell is partly crystallised if its cations' strongest Bragg peak is over half a perfect crystal's. Glassy ones have 0.15 to 0.4 of it, and some lie between.", "The hybrid's gaps of these glasses can miss those of real films by about 2 eV either way. Silica's is 9.9 eV against a measured 8.9 (Afanas'ev and Stesmans, 2000), and MgO's barriers on GaN are 2.3 eV for holes and 0.1 for electrons, against a measured 1.2 and 2.8 (Supardan and colleagues, 2019)."], "quench_ps": 13.8, "partly_crystallised": false, "density_g_cm3": 6.506, "optical_permittivity_zz": 3.995, "gap_ev": {"r2scan": 4.212, "hse06": 5.268, "dielectric_dependent_pbe0": 6.014, "dielectric_dependent_pbe0_with_vibrations": 5.277}, "cations": {"Er": {"anions_around": 6.5, "median_bond_angstrom": 2.265}, "Sc": {"anions_around": 5.7, "median_bond_angstrom": 2.094}}, "largest_force_left_ev_angstrom": 0.039, "structure_from_learned_potential": {"lattice_angstrom": [[11.128, 0.0, 0.0], [0.0, 11.128, 0.0], [0.0, 0.0, 11.128]], "sites_fractional": [["Er", 0.8579, 0.8583, 0.7948], ["Er", 0.4563, 0.7939, 0.7231], ["Er", 0.6786, 0.0711, 0.5586], ["Sc", 0.2749, 0.2945, 0.8774], ["Sc", 0.7156, 0.5763, 0.7224], ["O", 0.2255, 0.8706, 0.9425], ["O", 0.0711, 0.1348, 0.6059], ["Er", 0.2848, 0.0546, 0.9886], ["O", 0.1315, 0.5982, 0.4091], ["O", 0.92, 0.2886, 0.7287], ["O", 0.9164, 0.2554, 0.9494], ["O", 0.6247, 0.5766, 0.5635], ["O", 0.2899, 0.8918, 0.6613], ["Er", 0.0453, 0.3525, 0.0738], ["O", 0.0472, 0.2809, 0.3858], ["O", 0.3245, 0.6348, 0.8191], ["O", 0.609, 0.4231, 0.7758], ["O", 0.7554, 0.7884, 0.9421], ["Sc", 0.9843, 0.285, 0.5558], ["O", 0.6885, 0.1476, 0.9734], ["Sc", 0.5625, 0.085, 0.8581], ["O", 0.5786, 0.6625, 0.8199], ["Er", 0.1421, 0.1028, 0.2917], ["O", 0.9912, 0.192, 0.1661], ["Sc", 0.2462, 0.0693, 0.619], ["O", 0.2786, 0.2531, 0.3123], ["Sc", 0.8497, 0.6465, 0.0007], ["Er", 0.756, 0.3014, 0.8361], ["O", 0.6227, 0.1825, 0.7241], ["O", 0.362, 0.6661, 0.5681], ["O", 0.1978, 0.1427, 0.8187], ["O", 0.5503, 0.0547, 0.3647], ["O", 0.8201, 0.0223, 0.6956], ["Sc", 0.3034, 0.8407, 0.1376], ["O", 0.9459, 0.9915, 0.9564], ["Sc", 0.7195, 0.4207, 0.4714], ["Sc", 0.5918, 0.7986, 0.0057], ["Sc", 0.4738, 0.5653, 0.4545], ["O", 0.3678, 0.4047, 0.7682], ["O", 0.7732, 0.0926, 0.2076], ["Er", 0.5836, 0.1063, 0.152], ["O", 0.1426, 0.4337, 0.9044], ["O", 0.8567, 0.4716, 0.5905], ["O", 0.6369, 0.8855, 0.1673], ["O", 0.409, 0.4697, 0.028], ["Er", 0.5113, 0.5756, 0.1828], ["Er", 0.1568, 0.7897, 0.7775], ["Sc", 0.5086, 0.8877, 0.3028], ["O", 0.7741, 0.9062, 0.4514], ["O", 0.9294, 0.7781, 0.1457], ["Er", 0.0034, 0.4696, 0.7658], ["O", 0.1744, 0.4708, 0.1671], ["O", 0.2164, 0.0079, 0.4529], ["Er", 0.8224, 0.8991, 0.2622], ["O", 0.497, 0.2682, 0.2061], ["O", 0.1265, 0.4053, 0.6024], ["O", 0.3923, 0.1708, 0.5935], ["O", 0.1662, 0.9774, 0.1394], ["O", 0.4243, 0.1788, 0.9075], ["Sc", 0.2711, 0.5275, 0.6591], ["Sc", 0.6803, 0.7644, 0.5141], ["Sc", 0.4781, 0.5206, 0.862], ["O", 0.8134, 0.7213, 0.6504], ["O", 0.6003, 0.2928, 0.5111], ["O", 0.9671, 0.0206, 0.336], ["O", 0.5588, 0.7336, 0.3772], ["Er", 0.96, 0.9808, 0.531], ["Sc", 0.8836, 0.1998, 0.3192], ["Er", 0.2036, 0.4143, 0.4065], ["Sc", 0.3395, 0.3487, 0.1671], ["O", 0.3399, 0.8222, 0.3083], ["O", 0.167, 0.7221, 0.1197], ["O", 0.0335, 0.9245, 0.7243], ["O", 0.6878, 0.6069, 0.0986], ["O", 0.832, 0.5155, 0.8583], ["O", 0.8665, 0.6348, 0.3524], ["O", 0.5852, 0.881, 0.6077], ["O", 0.2331, 0.247, 0.0521], ["O", 0.8397, 0.174, 0.4945], ["Er", 0.4518, 0.2215, 0.3995], ["Er", 0.2449, 0.5866, 0.0044], ["Er", 0.2361, 0.8048, 0.4724], ["Sc", 0.4919, 0.3101, 0.6606], ["O", 0.1048, 0.6229, 0.6837], ["O", 0.5178, 0.9121, 0.8799], ["O", 0.9264, 0.5161, 0.1184], ["O", 0.6228, 0.5046, 0.3356], ["O", 0.4299, 0.7181, 0.0724], ["O", 0.3777, 0.4244, 0.5323], ["Er", 0.0446, 0.6288, 0.2364], ["Er", 0.0016, 0.116, 0.7942], ["O", 0.8112, 0.3663, 0.3224], ["Er", 0.969, 0.637, 0.5253], ["Sc", 0.8664, 0.1201, 0.0517], ["Sc", 0.0536, 0.8587, 0.0381], ["Sc", 0.7811, 0.5238, 0.2407], ["O", 0.3786, 0.4947, 0.3009], ["O", 0.4201, 0.9886, 0.1281], ["O", 0.0435, 0.8111, 0.4887], ["O", 0.0009, 0.7311, 0.9058]]}, "structure_after_r2scan": {"lattice_angstrom": [[10.964, -0.373, -0.169], [-0.373, 10.82, -0.227], [-0.169, -0.227, 11.217]], "sites_fractional": [["Er", 0.8473, 0.8547, 0.8079], ["Er", 0.4498, 0.8037, 0.7126], ["Er", 0.6642, 0.0872, 0.573], ["Sc", 0.2876, 0.3212, 0.8872], ["Sc", 0.7263, 0.5609, 0.7073], ["O", 0.2273, 0.8759, 0.9437], ["O", 0.0597, 0.1286, 0.6028], ["Er", 0.2859, 0.0731, 0.9879], ["O", 0.1418, 0.6133, 0.4105], ["O", 0.9206, 0.293, 0.735], ["O", 0.925, 0.2409, 0.9462], ["O", 0.6292, 0.546, 0.5527], ["O", 0.2787, 0.8924, 0.6534], ["Er", 0.0547, 0.3458, 0.0705], ["O", 0.0256, 0.2829, 0.3887], ["O", 0.3312, 0.656, 0.8111], ["O", 0.6139, 0.4299, 0.7945], ["O", 0.7418, 0.7956, 0.965], ["Sc", 0.9737, 0.283, 0.5617], ["O", 0.6897, 0.1714, 0.9958], ["Sc", 0.5589, 0.1039, 0.878], ["O", 0.5879, 0.6732, 0.7613], ["Er", 0.1339, 0.1016, 0.2971], ["O", 0.9905, 0.1833, 0.168], ["Sc", 0.2384, 0.0733, 0.6254], ["O", 0.2613, 0.2618, 0.3096], ["Sc", 0.8425, 0.6432, 0.0067], ["Er", 0.7673, 0.3133, 0.8545], ["O", 0.6315, 0.1922, 0.7412], ["O", 0.3661, 0.6658, 0.5584], ["O", 0.1966, 0.1476, 0.8196], ["O", 0.5589, 0.0727, 0.3716], ["O", 0.8044, 0.0083, 0.6956], ["Sc", 0.3249, 0.8601, 0.1465], ["O", 0.954, 0.9855, 0.9531], ["Sc", 0.7147, 0.4077, 0.455], ["Sc", 0.5769, 0.8502, 0.0201], ["Sc", 0.471, 0.5463, 0.4453], ["O", 0.3741, 0.4221, 0.7575], ["O", 0.7734, 0.0473, 0.1938], ["Er", 0.5999, 0.1445, 0.1871], ["O", 0.1433, 0.4479, 0.9075], ["O", 0.8558, 0.4637, 0.5854], ["O", 0.6202, 0.8332, 0.2053], ["O", 0.3899, 0.4689, 0.0039], ["Er", 0.5439, 0.6297, 0.2053], ["Er", 0.1474, 0.8027, 0.7749], ["Sc", 0.5365, 0.8875, 0.366], ["O", 0.7603, 0.8794, 0.442], ["O", 0.9363, 0.7652, 0.1469], ["Er", 0.01, 0.4809, 0.7684], ["O", 0.1632, 0.4619, 0.1976], ["O", 0.2519, 0.0423, 0.4449], ["Er", 0.8196, 0.8737, 0.2599], ["O", 0.4752, 0.2701, 0.232], ["O", 0.1192, 0.4123, 0.598], ["O", 0.3981, 0.1655, 0.6174], ["O", 0.191, 0.9881, 0.1474], ["O", 0.4227, 0.2016, 0.9072], ["Sc", 0.2728, 0.5321, 0.6501], ["Sc", 0.672, 0.7521, 0.5368], ["Sc", 0.4916, 0.5438, 0.859], ["O", 0.8239, 0.7203, 0.6467], ["O", 0.5903, 0.2863, 0.5178], ["O", 0.9608, 0.0078, 0.3459], ["O", 0.5609, 0.7083, 0.394], ["Er", 0.9359, 0.9652, 0.5395], ["Sc", 0.8763, 0.1757, 0.3185], ["Er", 0.185, 0.4157, 0.3988], ["Sc", 0.3427, 0.3683, 0.1752], ["O", 0.3623, 0.8413, 0.3164], ["O", 0.1805, 0.7279, 0.1246], ["O", 0.0192, 0.9244, 0.7248], ["O", 0.6909, 0.5716, 0.0917], ["O", 0.839, 0.517, 0.8532], ["O", 0.8855, 0.5731, 0.3434], ["O", 0.5576, 0.8914, 0.5686], ["O", 0.2309, 0.2565, 0.0494], ["O", 0.8246, 0.1691, 0.4927], ["Er", 0.4137, 0.2014, 0.4175], ["Er", 0.2616, 0.613, 0.9891], ["Er", 0.2412, 0.8004, 0.4678], ["Sc", 0.5012, 0.3154, 0.6714], ["O", 0.1068, 0.6304, 0.6781], ["O", 0.531, 0.9228, 0.8582], ["O", 0.9284, 0.5007, 0.1028], ["O", 0.633, 0.4957, 0.322], ["O", 0.4363, 0.7257, 0.0548], ["O", 0.3601, 0.4096, 0.5141], ["Er", 0.0507, 0.6181, 0.2318], ["Er", 0.0002, 0.119, 0.795], ["O", 0.7542, 0.2983, 0.2736], ["Er", 0.9741, 0.6308, 0.5179], ["Sc", 0.8645, 0.1067, 0.049], ["Sc", 0.0631, 0.8557, 0.0409], ["Sc", 0.7785, 0.4736, 0.2161], ["O", 0.3901, 0.5242, 0.2816], ["O", 0.4612, 0.9998, 0.0838], ["O", 0.0469, 0.8171, 0.4886], ["O", 0.9964, 0.7333, 0.9034]]}, "run_times": ["r²SCAN and HSE06 on the channel's crystal in our DFT code (4 atoms): 11 s on 16 vCPUs (Intel Xeon).", "melt, quench and vibrations of the glass with PET-MAD, 6 runs (100 atoms): 2,528 to 2,619 s each on 4 vCPUs (AMD EPYC).", "r²SCAN relaxation of the glass in our DFT code, 6 runs (100 atoms): 196 to 622 s each on 16 vCPUs (Intel Xeon).", "levels of the glass in our DFT code, once with HSE06 and twice with dielectric-dependent PBE0, 6 runs (100 atoms): 238 to 430 s each on 16 vCPUs (AMD EPYC, Intel Xeon).", "melt and quench of the insulator on the channel with PET-MAD, 10 runs (282 atoms): 744 to 2,513 s each on 16 vCPUs (AMD EPYC, Intel Xeon).", "r²SCAN relaxation of the stack in our DFT code, 10 runs (372 atoms): 472 to 1,473 s each on 16 vCPUs (AMD EPYC, Intel Xeon)."]}